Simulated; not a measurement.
{"material": "amorphous Ge₄₈Sn₁₃Te₂₃Se₁₆", "nominal_atomic_percent": {"Ge": 48.0, "Se": 16.0, "Sn": 13.0, "Te": 23.0}, "how_its_cells_were_made": "A learned potential (a NEP) cooled 6 melts of about 100 atoms (starting temperature 1200 K) at 0.7 K/ps, under 0.3 GPa, and another, PET-MAD, annealed them. VASP, in r²SCAN+rVV10 without spin, then relaxed each glass's atoms and volume at 0 K. The melts were cooled under a load, which was chosen to bring six trial glasses near their measured densities. So fast a quench leaves more disorder than a real glass has, and the composition may really crystallise or unmix.", "cell": "Number 1 of 6. One cell's values scatter about the glass's.", "atoms_in_the_cell": {"Ge": 48, "Se": 16, "Sn": 13, "Te": 23}, "structure": {"method": "A learned potential's quench, last relaxed in r²SCAN+rVV10 by our DFT code.", "cubic_cell_side_angstrom": 14.07, "positions_angstrom": {"Ge": [[11.48, 7.0, 6.71], [3.8, 6.65, 10.01], [13.24, 1.78, 3.69], [1.06, 8.88, 8.16], [9.17, 9.69, 1.8], [6.17, 8.85, 12.0], [4.62, 13.53, 1.94], [11.6, 7.87, 4.43], [11.66, 4.45, 6.68], [12.25, 12.68, 7.4], [11.81, 7.24, 10.53], [9.81, 5.9, 9.52], [1.14, 9.82, 5.89], [10.93, 0.59, 6.41], [1.58, 1.17, 3.76], [10.78, 10.1, 3.67], [7.57, 10.34, 10.38], [6.49, 3.78, 6.08], [3.72, 8.65, 11.42], [4.24, 0.93, 7.69], [11.72, 2.83, 0.36], [11.05, 9.49, 0.21], [10.48, 13.03, 11.9], [3.42, 2.9, 3.82], [8.6, 5.43, 3.8], [12.33, 10.93, 11.18], [7.44, 5.33, 10.29], [2.04, 6.58, 8.23], [10.95, 13.35, 0.37], [0.54, 1.29, 7.38], [12.75, 11.59, 3.42], [1.41, 3.13, 10.54], [3.55, 10.04, 4.81], [1.24, 13.76, 5.68], [12.74, 2.24, 6.09], [11.62, 6.06, 2.64], [10.05, 13.54, 4.35], [9.35, 11.34, 5.27], [8.9, 2.8, 12.62], [12.91, 3.84, 2.33], [5.0, 1.82, 5.54], [11.89, 13.84, 2.73], [12.69, 8.37, 8.42], [5.86, 13.84, 4.26], [4.45, 12.57, 12.49], [2.45, 2.58, 8.29], [5.94, 14.06, 9.3], [13.78, 11.84, 5.61]], "Se": [[8.12, 0.87, 3.82], [10.41, 3.72, 8.61], [9.54, 1.78, 0.71], [8.12, 12.31, 11.82], [12.58, 11.33, 13.98], [6.75, 3.17, 9.57], [2.34, 11.6, 13.11], [9.11, 12.15, 1.55], [10.19, 3.9, 4.74], [9.22, 7.11, 7.52], [0.07, 9.07, 11.66], [6.6, 4.23, 3.54], [9.94, 1.16, 10.95], [6.04, 6.8, 9.01], [9.47, 5.79, 1.6], [13.12, 1.18, 13.39]], "Sn": [[4.44, 5.37, 0.08], [3.28, 10.23, 1.2], [6.05, 7.14, 2.21], [5.29, 6.53, 5.95], [1.91, 10.52, 10.33], [0.29, 9.95, 1.99], [13.93, 6.31, 12.11], [6.53, 1.39, 11.55], [7.45, 10.43, 7.17], [6.73, 12.79, 0.13], [2.01, 2.06, 0.02], [12.49, 2.26, 10.88], [8.5, 1.87, 6.4]], "Te": [[13.79, 13.72, 9.3], [11.1, 10.54, 8.44], [12.84, 7.6, 0.77], [5.04, 11.63, 9.93], [6.72, 11.26, 4.36], [7.01, 6.32, 12.75], [0.19, 7.92, 4.3], [3.57, 7.47, 3.59], [1.8, 13.62, 1.75], [7.95, 13.3, 7.84], [6.18, 9.84, 0.41], [3.26, 12.68, 6.87], [3.6, 0.86, 11.62], [4.73, 2.09, 1.49], [2.78, 7.73, 13.7], [4.48, 9.1, 7.15], [10.25, 9.14, 11.71], [7.77, 7.82, 4.51], [0.07, 5.17, 9.31], [11.23, 4.57, 12.55], [2.62, 4.62, 6.5], [1.2, 4.57, 1.69], [3.7, 4.43, 11.39]]}}, "density": {"method": "The volume that VASP's r²SCAN+rVV10 gave after the learned potential's quench.", "known_error": "It was about 4% under the measured density in 32 chalcogenide glasses and films.", "g_per_cm3": 5.5}, "thermal_conductivity": {"method": "Calculated by the harmonic theory of Allen and Feldman, in r²SCAN+rVV10 without spin, by our plane-wave PAW DFT code. That relaxed the cell's atoms again at its volume, to 0.003 eV/Å, and found its force constants by perturbation theory, at 300 eV and Γ. They were interpolated to 4×4×4 wavevectors. The long-ranged forces of the Born charges are left out in this cell, where the filled and empty levels at that k-point, which may be a defect's, lie within 0.5 eV, and the levels there are smeared by 0.05 eV. A mode's diffusivity sums its couplings to the others by the heat flux, and we gave that sum's delta function a Gaussian's standard deviation of 0.37 meV, which is four spacings of the lower half of the modes. The modes have Bose–Einstein statistics, and the structure is frozen at every temperature. Anharmonicity, the long free paths of sound waves, any electrons' heat and a film's interfaces are left out.", "known_error": "It usually reads low, and it failed its check on changes. For about 35 chalcogenide glasses and films at room temperature, it gave a median of about 0.75 of the measured value, and 0.6 to 1.15 for eight in ten. Most bulk selenides read about 0.7, as did Ge₂Sb₂Te₅, the best-measured film, while one laboratory's films and two Te-rich glasses mostly read high. It followed the changes among bulk Ge–Ga–Se glasses, but among like tellurides it did worse than assuming none. Other temperatures are unchecked, and many such glasses soften or crystallise below 600 K.", "at_300_k_w_per_m_k": 0.197, "along_x_y_and_z_at_300_k_w_per_m_k": [0.205, 0.208, 0.177], "by_temperature_w_per_m_k": {"100 K": 0.177, "150 K": 0.188, "200 K": 0.193, "250 K": 0.195, "300 K": 0.197, "400 K": 0.198, "500 K": 0.199, "600 K": 0.199}}, "run_times": ["r²SCAN+rVV10 relaxation, perturbation theory and Allen–Feldman sums in our DFT code (100 atoms): 813 s on 16 vCPUs (AMD EPYC)."]}